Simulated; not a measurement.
{"formula": "LiIn2S3I", "space_group": "Cm", "property": "refractive index and optical absorption", "method": {"name": "r²SCAN+rVV10 by independent particles, moved to HSE06's gap, without excitons, local fields, phonons or spin–orbit coupling", "program": "dft", "known_error": "In our tests on 54 crystals with direct gaps over 1.2 eV, it missed the refractive index measured below the gap by 3% on average, while Abbe numbers were about a quarter too high, and absorption near the edge was often only half the measured."}, "notes": ["If p, d or f levels of I form a band edge, spin–orbit coupling mixes them, which can brighten a weak or forbidden transition, though not one that parity forbids, and can shrink the spread between polarisations.", "The onsets share the error of HSE06's gap. In our tests on 150 semiconductors to which it gave 1 to 4 eV, HSE06 missed the measured gap by 0.3 eV on average, and was up to about 1 eV too narrow in ionic ones.", "The remaining notes are on the crystal's structure and ground state.", "The gap in r²SCAN+rVV10 is typically 20 to 30% too narrow, by our tests."], "caution": "Some of these results are doubtful; see the notes after them.", "values": {"refractive_index_at_long_wavelengths": 2.23, "electronic_permittivity": 4.99, "refractive_index_at_589_nm": 2.37, "refractive_index_at_589_nm_by_polarisation": {"along b": 2.35, "nearly perpendicular to the bc plane": 2.37, "at 4° from c": 2.4}, "birefringence_at_long_wavelengths": 0.053, "birefringence_at_589_nm": 0.049, "abbe_number": null, "onset_of_direct_absorption_at_1_per_μm_eV": 2.64, "onset_above_band_gap_eV": 0.36, "onset_of_direct_absorption_at_10_per_μm_eV": 3.62, "direct_absorption_at_589_nm_per_μm": 0, "efficiency_of_an_ideal_solar_cell_0.5_μm_thick_by_direct_absorption_percent": 11.2}, "structure": {"cell": {"a": 13.418, "b": 3.979, "c": 7.119, "beta": 99.52}, "sites": [["Li", "2a", 0, 0, 0], ["In", "2a", 0.2673, 0, 0.7323], ["In", "2a", 0.5106, 0, 0.4942], ["S", "2a", 0.4524, 0, 0.8083], ["S", "2a", 0.7025, 0, 0.5371], ["S", "2a", 0.9495, 0, 0.3118], ["I", "2a", 0.2068, 0, 0.0783]], "relaxed_in": "r²SCAN+rVV10", "starting_structure": "a calculated one, made by putting other elements into a structure from the Materials Project or the Crystallography Open Database and relaxing it with the learned potential PET-OMat"}, "ground_state": {"method": "r²SCAN+rVV10", "program": "dft", "energy_above_hull_meV_per_atom": 47, "magnetic_order": "none"}, "notes_on_the_results": {"notes": ["Every transition is moved up by 0.57 eV, which makes the least direct gap 2.28 eV, as in HSE06. That is also its band gap.", "The transition across r²SCAN+rVV10's least direct gap, at Γ, is weak: its Kane energy 2|p|²/m is 0.71 eV, as a mean over polarisations. The first transition at that point whose mean Kane energy is 1 eV or more lies 0.38 eV higher.", "Direct absorption that is under 1 per μm, but can still matter in a thick piece, begins at the least direct gap of 2.28 eV.", "Some polarisation reaches 1 per μm at 2.32 eV, and at 2.94 eV all of them do, a spread of 0.62 eV. The first polarisation lies along b and the last along c, 90° apart.", "Up to 9 eV, the mean ε₂, smoothed by 0.1 eV, has peaks of 4.1 at 4.6 eV, 6.9 at 6.8 eV, 6.5 at 7.7 eV and 6.7 at 8.4 eV.", "The mean index rises by 0.1269 from 656 to 486 nm, for an Abbe number of 10.8, which doesn't count, since the crystal absorbs at or near those wavelengths.", "Sunlight (AM1.5G) offers 9.3 mA/cm² above the band gap of 2.28 eV, of which a film 500 nm thick on a mirror, with no reflection at its front, absorbs 6.2. With only the radiative loss of a perfect absorber with that gap, a film's efficiency would be 11.2%.", "Spin–orbit coupling, which is left out, narrows the least direct gap by 0.11 eV, and may move the onsets by as much."]}, "run_times": {"this_property": ["HSE06 single point with band energies (7 atoms, 64 k-points, bands at 3 k-points): 21 s on 16 vCPUs (Intel Xeon).", "r²SCAN+rVV10 single point with independent-particle optics (7 atoms, 96 k-points, 48-point k-mesh for the optics, 67 bands, k·p interpolation between the k-points): 45 s on 4 vCPUs (Intel Xeon).", "r²SCAN+rVV10 single point with independent-particle optics (7 atoms, 96 k-points, 1 k-point for the optics, 14 empty bands): 40 s on 4 vCPUs (Intel Xeon).", "Together these used 11 vCPU-minutes."]}}